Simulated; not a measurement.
{"material": "V₃Ge on AlGaAs₂(001)", "family": "metallic compounds on III–V and II–VI semiconductors", "design": {"semiconductor": "AlGaAs2", "face": "(001)", "contact": "V3Ge"}, "name": "V₃Ge on AlGaAs₂(001)", "semiconductor": "AlGaAs2", "semiconductor_face": "(001)", "contact": "V3Ge", "contact_structure": "relaxed from COD 1538974", "contact_space_group": "Pm-3n", "spin": "none, so any magnetic order is left out", "terminating_element": null, "segregated_element": null, "method": "Periodic cells of alternating semiconductor and contact, each with two interfaces and its own orientation of the contact, which takes the strain. The learned potential PET-MAD chose each cell's endings and arrangement. Our DFT code then relaxed all but the semiconductor's middle in r²SCAN (PAW, 480 eV). A barrier joins r²SCAN's Fermi level to the bulk's HSE06 band edges through the electrostatic potential in that middle, with spin–orbit coupling in the valence edge. It and the interface energy are means of the cell's two interfaces. The interface energy is against the bulk semiconductor and the strained contact, whose strain energy is the learned potential's, at the chemical potentials given, which are in the middle of any range that is left free, and against the pure element for any added atoms. That with no reservoir has each cell at the potentials that favour it least, of those that the two crystals allow with the difference between the two mixed elements held as given. A relaxation has settled once its forces are under 0.12 eV/Å and the next step promises under 0.03 eV, or once they are under 0.35 eV/Å and two steps have gained under 0.03 eV.", "check_against_measurements": {"summary": "This method failed its comparison with measurements on such contacts. Against 47 published barriers of cleanly laid contacts on III–V crystals, nearly all pure metals and two on an antimony-covered face, it was 0.30 eV off (root mean square), and 0.19 eV too low on average. The difference between two contacts on one crystal was 0.22 eV off, which is worse than the 0.17 eV of predicting none, though the difference between two semiconductors under one metal did beat that. These compounds, the ordered alloys and interface energies are unchecked. So these values are this method's, and aren't known to be a real contact's.", "properties": {}}, "notes": ["with one cell, the barrier is that of the arrangement found, and another search could give a different one", "arsenic's chemical potential is against its layers as r²SCAN relaxed them, which lie much further apart than in grey arsenic", "every interface is clean and at 0 K; the search lets the outer 3 to 4 Å of each crystal mix, which for a reactive metal can take up most or all of the contact, as that may be only 11 Å thick", "the search is short and can miss the lowest arrangement, and the barriers have no image lowering or band bending", "the k-mesh is shifted to leave out the zone's centre, so states at a band's very edge aren't sampled; a negative barrier means that the Fermi level lies in the band, and its size is rough", "VASP supplied the band edges' small steps from the k-mesh to the true extrema, and the spin–orbit shift", "the two mixed elements' chemical potentials differ as the energies of formation of AlAs and GaAs do, or as nearly as the contact allows", "AlGaAs₂ is an ordered crystal, which stands for the alloy with equal parts", "a parent compound's calculated gap is 0.2 to 0.4 eV too narrow, so this crystal's is probably narrower than the real alloy's"], "caution": "Some of these results are doubtful; see the notes after them.", "electron_barrier_eV": 0.91, "hole_barrier_eV": 0.83, "hse06_band_gap_eV": 1.74, "interface_energy_J_per_m2": 0.63, "interface_energy_with_no_reservoir_J_per_m2": 1.23, "values_are": "means over the cells", "cells_without_a_result": 0, "barrier_standard_error_eV": 0.26, "barrier_standard_error_is": "from the difference between a cell's two interfaces", "chemical_potentials_against_the_elements_eV": {"Al": -0.79, "Ga": -0.45, "As": -0.45, "V": -0.26, "Ge": -0.77}, "cells": [{"contact_face": "(110)", "contact_strains_percent": [3.8, -2.1], "area_angstrom2": 96.7, "formula": "Al24As54Ga24Ge18V72", "electron_barrier_eV": 0.91, "hole_barrier_eV": 0.83, "interface_energy_J_per_m2": 0.63, "rough_electron_barriers_at_the_semiconductors_upper_and_lower_faces_from_the_field_in_its_middle_eV": [1.17, 0.65], "k_mesh": [4, 2, 1], "largest_force_eV_per_angstrom": 0.046, "relaxation_settled": true, "thickest_mixed_layer_angstrom": 0.0, "contact_atoms": 90, "contact_atoms_over_3.6_angstrom_from_the_semiconductors": 54, "structure_from_the_learned_potential": {"lattice_angstrom": [[8.029, 0.0, 0.0], [0.0, 12.044, 0.0], [0.169, -2.387, 36.337]], "species": ["Ge", "Ge", "Ge", "Ge", "Ge", "Ge", "V", "V", "V", "V", "V", "V", "V", "V", "V", "V", "V", "V", "V", "V", "V", "V", "V", "V", "As", "As", "As", "As", "As", "As", "Al", "Al", "Al", "Al", "Al", "Al", "As", "As", "As", "As", "As", "As", "Ga", "Ga", "Ga", "Ga", "Ga", "Ga", "As", "As", "As", "As", "As", "As", "Al", "Al", "Al", "Al", "Al", "Al", "As", "As", "As", "As", "As", "As", "Ga", "Ga", "Ga", "Ga", "Ga", "Ga", "As", "As", "As", "As", "As", "As", "Al", "Al", "Al", "Al", "Al", "Al", "As", "As", "As", "As", "As", "As", "Ga", "Ga", "Ga", "Ga", "Ga", "Ga", "As", "As", "As", "As", "As", "As", "Al", "Al", "Al", "Al", "Al", "Al", "As", "As", "As", "As", "As", "As", "Ga", "Ga", "Ga", "Ga", "Ga", "Ga", "As", "As", "As", "As", "As", "As", "V", "V", "V", "V", "V", "V", "V", "V", "V", "V", "V", "V", "V", "V", "V", "V", "V", "V", "Ge", "Ge", "Ge", "Ge", "Ge", "Ge", "V", "V", "V", "V", "V", "V", "V", "V", "V", "V", "V", "V", "V", "V", "V", "V", "V", "V", "Ge", "Ge", "Ge", "Ge", "Ge", "Ge", "V", "V", "V", "V", "V", "V", "V", "V", "V", "V", "V", "V", "V", "V", "V", "V", "V", "V"], "cartesian_positions_angstrom": [[5.318, 6.002, -14.719], [6.684, 10.06, -14.721], [8.002, 2.002, -14.643], [2.648, 10.037, -14.647], [4.0, 2.018, -14.645], [1.326, 6.024, -14.641], [4.705, 8.553, -13.899], [7.298, 7.509, -13.898], [4.603, 11.523, -13.811], [7.404, 4.539, -13.799], [2.072, 0.535, -13.776], [1.903, 3.484, -13.774], [4.639, 4.028, -13.094], [7.371, 12.036, -13.09], [0.653, 10.015, -13.004], [3.322, 6.05, -12.998], [1.988, 8.033, -12.903], [6.003, 2.01, -12.911], [5.912, 6.468, -12.252], [6.093, 9.607, -12.254], [3.447, 1.535, -12.106], [0.528, 2.493, -12.097], [3.295, 10.484, -12.101], [0.682, 5.589, -12.09], [4.145, 8.068, -11.514], [7.856, 8.007, -11.514], [1.327, 0.03, -11.458], [2.653, 3.991, -11.456], [5.397, 11.93, -11.455], [6.595, 4.138, -11.448], [1.578, 9.751, -10.212], [2.431, 6.312, -10.211], [6.035, 1.996, -10.16], [2.02, 2.01, -9.811], [6.287, 6.127, -9.754], [5.754, 9.949, -9.754], [7.968, 2.008, -8.554], [0.364, 6.046, -8.569], [3.651, 10.022, -8.565], [4.098, 2.015, -8.551], [4.182, 6.033, -8.486], [7.86, 10.034, -8.485], [0.065, 4.054, -7.134], [3.953, 12.013, -7.132], [3.988, 8.045, -7.082], [0.025, 8.022, -7.08], [-0.03, 12.034, -7.074], [4.049, 4.033, -7.075], [5.97, -0.007, -5.694], [6.079, 4.022, -5.694], [6.022, 8.029, -5.687], [1.985, 0.015, -5.67], [2.034, 4.0, -5.672], [2.008, 8.03, -5.645], [6.022, 10.037, -4.256], [6.022, 2.007, -4.256], [6.022, 6.022, -4.256], [2.007, 10.037, -4.256], [2.007, 2.007, -4.256], [2.007, 6.022, -4.256], [0.0, 10.037, -2.844], [0.0, 2.007, -2.844], [0.0, 6.022, -2.844], [4.015, 10.037, -2.844], [4.015, 2.007, -2.844], [4.015, 6.022, -2.844], [0.0, 0.0, -1.422], [8.029, 4.015, -1.422], [8.029, 8.029, -1.422], [4.015, 12.044, -1.422], [4.015, 4.015, -1.422], [4.015, 8.029, -1.422], [6.022, 0.0, 0.0], [6.022, 4.015, 0.0], [6.022, 8.029, 0.0], [2.007, 0.0, 0.0], [2.007, 4.015, 0.0], [2.007, 8.029, 0.0], [6.022, 10.037, 1.411], [6.022, 2.007, 1.411], [6.022, 6.022, 1.411], [2.007, 10.037, 1.411], [2.007, 2.007, 1.411], [2.007, 6.022, 1.411], [0.0, 10.037, 2.822], [0.0, 2.007, 2.822], [0.0, 6.022, 2.822], [4.015, 10.037, 2.822], [4.015, 2.007, 2.822], [4.015, 6.022, 2.822], [0.0, 0.0, 4.245], [8.029, 4.015, 4.245], [8.029, 8.029, 4.245], [4.015, 12.044, 4.245], [4.015, 4.015, 4.245], [4.015, 8.029, 4.245], [6.009, -0.0, 5.716], [6.038, 4.006, 5.667], [6.007, 8.003, 5.678], [2.009, -0.001, 5.656], [2.013, 4.001, 5.669], [2.011, 8.051, 5.635], [2.057, 6.051, 7.019], [1.987, 10.044, 7.061], [2.035, 1.98, 7.086], [5.915, 9.996, 7.108], [6.036, 5.986, 7.106], [6.095, 2.041, 7.127], [7.981, 9.993, 8.403], [0.076, 6.002, 8.448], [4.057, 2.051, 8.498], [4.018, 6.104, 8.497], [0.08, 1.961, 8.613], [3.9, 10.008, 8.602], [3.44, 4.08, 9.796], [0.751, 4.042, 9.839], [7.968, 8.016, 9.92], [4.19, 0.043, 9.95], [7.928, 11.905, 9.989], [3.458, 8.011, 10.154], [5.59, 9.715, 11.879], [2.814, 1.592, 11.895], [4.166, 5.604, 11.89], [1.451, 9.706, 11.904], [6.745, 1.628, 11.918], [0.153, 5.681, 11.912], [2.104, 4.042, 12.242], [2.252, 7.294, 12.365], [4.774, 0.033, 12.427], [7.461, 8.086, 12.417], [7.584, 11.306, 12.455], [4.855, 3.187, 12.491], [4.823, 7.678, 13.276], [7.494, 3.627, 13.331], [2.147, 11.666, 13.401], [3.514, 9.672, 13.403], [0.799, 1.621, 13.416], [6.161, 5.636, 13.403], [3.563, 2.158, 14.196], [3.41, 5.11, 14.18], [0.757, 9.129, 14.212], [0.891, 6.16, 14.214], [6.228, 10.175, 14.244], [6.101, 1.114, 14.258], [1.482, 3.629, 14.97], [2.837, 7.655, 14.973], [6.827, 7.636, 14.99], [5.498, 3.654, 15.017], [4.158, 11.662, 15.026], [0.143, 11.671, 15.032], [4.811, 9.162, 15.815], [7.502, 5.157, 15.804], [2.13, 1.143, 15.834], [4.831, 6.13, 15.807], [7.528, 2.131, 15.826], [2.172, 10.142, 15.824], [2.154, 5.643, 16.62], [4.83, 1.638, 16.653], [7.504, 9.648, 16.645], [3.477, 3.636, 16.7], [6.165, 11.665, 16.721], [0.825, 7.651, 16.693], [3.498, 8.13, 17.517], [6.182, 4.124, 17.524], [0.822, 0.102, 17.541], [6.157, 7.169, 17.516], [0.809, 3.159, 17.526], [3.482, 11.19, 17.542], [0.152, 5.651, 18.332], [2.818, 1.627, 18.348], [5.497, 9.656, 18.343], [4.155, 5.64, 18.331], [6.837, 1.633, 18.348], [1.488, 9.66, 18.345], [2.146, 7.177, 19.158], [4.815, 3.154, 19.143], [7.5, 11.185, 19.167], [2.161, 4.113, 19.163], [4.837, 0.104, 19.17], [7.52, 8.136, 19.141], [7.531, 3.637, 19.969], [2.156, 11.665, 19.995], [4.812, 7.653, 19.964], [0.811, 1.618, 20.059], [3.498, 9.67, 20.055], [6.168, 5.643, 20.019], [0.851, 6.132, 20.86], [3.488, 2.107, 20.861], [6.183, 10.161, 20.856], [3.459, 5.158, 20.862], [6.16, 1.13, 20.861], [0.822, 9.184, 20.861]]}, "structure_relaxed_in_r2scan": {"lattice_angstrom": [[8.029, 0.0, 0.0], [0.0, 12.044, 0.0], [0.16, -2.379, 36.312]], "species": ["Ge", "Ge", "Ge", "Ge", "Ge", "Ge", "V", "V", "V", "V", "V", "V", "V", "V", "V", "V", "V", "V", "V", "V", "V", "V", "V", "V", "As", "As", "As", "As", "As", "As", "Al", "Al", "Al", "Al", "Al", "Al", "As", "As", "As", "As", "As", "As", "Ga", "Ga", "Ga", "Ga", "Ga", "Ga", "As", "As", "As", "As", "As", "As", "Al", "Al", "Al", "Al", "Al", "Al", "As", "As", "As", "As", "As", "As", "Ga", "Ga", "Ga", "Ga", "Ga", "Ga", "As", "As", "As", "As", "As", "As", "Al", "Al", "Al", "Al", "Al", "Al", "As", "As", "As", "As", "As", "As", "Ga", "Ga", "Ga", "Ga", "Ga", "Ga", "As", "As", "As", "As", "As", "As", "Al", "Al", "Al", "Al", "Al", "Al", "As", "As", "As", "As", "As", "As", "Ga", "Ga", "Ga", "Ga", "Ga", "Ga", "As", "As", "As", "As", "As", "As", "V", "V", "V", "V", "V", "V", "V", "V", "V", "V", "V", "V", "V", "V", "V", "V", "V", "V", "Ge", "Ge", "Ge", "Ge", "Ge", "Ge", "V", "V", "V", "V", "V", "V", "V", "V", "V", "V", "V", "V", "V", "V", "V", "V", "V", "V", "Ge", "Ge", "Ge", "Ge", "Ge", "Ge", "V", "V", "V", "V", "V", "V", "V", "V", "V", "V", "V", "V", "V", "V", "V", "V", "V", "V"], "cartesian_positions_angstrom": [[5.338, 6.003, -14.697], [6.684, 10.06, -14.702], [8.032, 1.992, -14.659], [2.678, 10.027, -14.637], [3.991, 2.026, -14.659], [1.313, 6.035, -14.634], [4.728, 8.535, -13.858], [7.292, 7.53, -13.858], [4.605, 11.545, -13.805], [7.417, 4.517, -13.802], [2.088, 0.52, -13.791], [1.906, 3.497, -13.791], [4.637, 4.011, -13.097], [7.386, 12.05, -13.098], [0.665, 10.024, -13.026], [3.327, 6.039, -13.025], [1.996, 8.032, -12.9], [6.012, 2.008, -12.978], [5.936, 6.46, -12.24], [6.088, 9.602, -12.243], [3.494, 1.528, -12.079], [0.499, 2.489, -12.076], [3.325, 10.476, -12.075], [0.669, 5.587, -12.072], [4.155, 8.034, -11.468], [7.868, 8.029, -11.468], [1.382, 0.052, -11.466], [2.614, 3.965, -11.465], [5.412, 11.934, -11.457], [6.611, 4.126, -11.455], [1.555, 9.751, -10.253], [2.453, 6.306, -10.253], [6.016, 2.007, -10.21], [2.004, 2.009, -9.782], [6.239, 6.071, -9.745], [5.8, 9.99, -9.746], [7.934, 2.019, -8.565], [0.333, 6.038, -8.573], [3.679, 10.021, -8.571], [4.104, 1.997, -8.562], [4.132, 6.014, -8.469], [7.908, 10.046, -8.47], [0.048, 4.054, -7.129], [3.965, 12.005, -7.128], [3.987, 8.048, -7.088], [0.025, 8.012, -7.089], [-0.01, 12.054, -7.079], [4.023, 4.005, -7.078], [5.986, -0.004, -5.695], [6.058, 4.019, -5.694], [6.021, 8.029, -5.69], [1.992, 0.02, -5.669], [2.021, 3.995, -5.669], [2.006, 8.029, -5.651], [6.022, 10.037, -4.256], [6.022, 2.007, -4.256], [6.022, 6.022, -4.256], [2.007, 10.037, -4.256], [2.007, 2.007, -4.256], [2.007, 6.022, -4.256], [0.0, 10.037, -2.844], [0.0, 2.007, -2.844], [0.0, 6.022, -2.844], [4.015, 10.037, -2.844], [4.015, 2.007, -2.844], [4.015, 6.022, -2.844], [0.0, 0.0, -1.422], [8.029, 4.015, -1.422], [8.029, 8.029, -1.422], [4.015, 12.044, -1.422], [4.015, 4.015, -1.422], [4.015, 8.029, -1.422], [6.022, 0.0, 0.0], [6.022, 4.015, 0.0], [6.022, 8.029, 0.0], [2.007, 0.0, 0.0], [2.007, 4.015, 0.0], [2.007, 8.029, 0.0], [6.022, 10.037, 1.411], [6.022, 2.007, 1.411], [6.022, 6.022, 1.411], [2.007, 10.037, 1.411], [2.007, 2.007, 1.411], [2.007, 6.022, 1.411], [0.0, 10.037, 2.822], [0.0, 2.007, 2.822], [0.0, 6.022, 2.822], [4.015, 10.037, 2.822], [4.015, 2.007, 2.822], [4.015, 6.022, 2.822], [0.0, 0.0, 4.245], [8.029, 4.015, 4.245], [8.029, 8.029, 4.245], [4.015, 12.044, 4.245], [4.015, 4.015, 4.245], [4.015, 8.029, 4.245], [6.013, -0.003, 5.707], [6.034, 3.996, 5.663], [6.012, 8.001, 5.672], [2.011, 0.003, 5.654], [2.01, 3.995, 5.656], [2.008, 8.052, 5.625], [2.046, 6.043, 7.008], [1.988, 10.042, 7.059], [2.03, 1.984, 7.096], [5.924, 9.994, 7.106], [6.039, 5.98, 7.099], [6.083, 2.03, 7.138], [7.987, 9.994, 8.416], [0.07, 6.007, 8.452], [4.048, 2.028, 8.52], [4.006, 6.042, 8.471], [0.072, 1.988, 8.616], [3.907, 9.965, 8.589], [3.405, 4.052, 9.849], [0.759, 4.072, 9.858], [7.932, 8.014, 9.937], [4.213, -0.005, 9.95], [7.978, 11.919, 9.995], [3.352, 7.929, 10.036], [5.6, 9.737, 11.907], [2.83, 1.632, 11.93], [4.142, 5.62, 11.929], [1.426, 9.722, 11.928], [6.714, 1.656, 11.924], [0.146, 5.698, 11.943], [2.059, 4.064, 12.267], [2.265, 7.32, 12.34], [4.762, 0.011, 12.423], [7.429, 8.068, 12.433], [7.586, 11.376, 12.466], [4.874, 3.216, 12.509], [4.834, 7.699, 13.318], [7.473, 3.637, 13.366], [2.154, 11.687, 13.41], [3.5, 9.676, 13.4], [0.795, 1.633, 13.415], [6.148, 5.654, 13.445], [3.577, 2.161, 14.222], [3.384, 5.137, 14.195], [0.729, 9.174, 14.22], [0.907, 6.149, 14.22], [6.274, 10.158, 14.259], [6.084, 1.157, 14.27], [1.481, 3.624, 15.002], [2.816, 7.69, 14.993], [6.845, 7.637, 15.024], [5.479, 3.682, 15.051], [4.176, 11.656, 15.036], [0.139, 11.712, 15.048], [4.811, 9.167, 15.823], [7.5, 5.162, 15.823], [2.149, 1.149, 15.843], [4.829, 6.172, 15.822], [7.519, 2.151, 15.834], [2.166, 10.173, 15.831], [2.156, 5.658, 16.603], [4.835, 1.651, 16.645], [7.507, 9.66, 16.636], [3.474, 3.649, 16.733], [6.17, 11.676, 16.754], [0.821, 7.664, 16.735], [3.503, 8.144, 17.544], [6.178, 4.135, 17.558], [0.835, 0.119, 17.557], [6.15, 7.166, 17.545], [0.812, 3.161, 17.561], [3.486, 11.194, 17.556], [0.154, 5.66, 18.345], [2.825, 1.635, 18.357], [5.5, 9.66, 18.347], [4.153, 5.65, 18.344], [6.841, 1.645, 18.351], [1.489, 9.675, 18.348], [2.145, 7.188, 19.15], [4.823, 3.162, 19.14], [7.496, 11.188, 19.15], [2.162, 4.121, 19.153], [4.846, 0.12, 19.147], [7.522, 8.152, 19.134], [7.52, 3.648, 19.95], [2.156, 11.673, 19.964], [4.819, 7.661, 19.949], [0.812, 1.628, 20.063], [3.5, 9.676, 20.059], [6.169, 5.654, 20.037], [0.854, 6.156, 20.871], [3.49, 2.139, 20.867], [6.19, 10.166, 20.86], [3.457, 5.148, 20.873], [6.154, 1.139, 20.863], [0.824, 9.167, 20.864]]}}], "notes_on_the_results": {"notes": ["in cell 1 the two interfaces together are rich in the semiconductor's anions, as the search could choose among a face's endings and add atoms; a real contact with fewer to draw on could have another barrier", "the search could add or remove atoms at the chemical potentials given, as if from a reservoir, and the interface energy includes what that gained; had the two crystals been their only source, with pure elements left over or the alloy's proportions shifted, the same cells would give 1.23 J/m², or less if those elements reacted in turn", "along (001) this ordered alloy is a stack of pure planes, and the search tried only three of each face's four endings, so which parent compound's layer meets the contact, and a surplus of up to a plane, may come from that limit or from only a slight preference"]}, "run_times": ["structure search with the learned potential PET-MAD, 2 runs (170 to 192 atoms): 777 to 800 s each on 16 vCPUs (AMD EPYC).", "r²SCAN relaxation in our DFT code (192 atoms): 453 s on 16 vCPUs (AMD EPYC).", "r²SCAN single point in our DFT code (192 atoms): 634 s on 60 vCPUs (Intel Xeon)."]}